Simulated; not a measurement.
{"material": "amorphous Sn₇₆Mg₁₈Ga₆ oxide", "family": "amorphous oxide semiconductors", "design": {"base": "Sn", "second": "Mg", "second_percent": 18, "third": "Ga", "third_percent": 6, "fourth": null, "fourth_percent": 0}, "nominal_atomic_percent": {"Ga": 2.15, "Mg": 6.45, "O": 64.16, "Sn": 27.24}, "method": "One cell of this glass, which learned potentials quenched from the melt and DFT then relaxed. One cell's values scatter about the glass's. Springs kept the hot anions from pairing. So fast a quench leaves more disorder than a real glass has, and the composition may really crystallise or unmix. VASP then calculated the cells in r²SCAN+rVV10 at one k-point, without spin. A learned potential proposes how the ions follow a strain or a field, and directions in which it slides are pinned. That can leave one cell's modulus a fifth too high. The moduli are Voigt's averages, an upper bound. Neighbours are counted within 1.32 times the cation's usual distance to its three nearest anions, and their means are over the cations. The mean bond length averages each kind of bond's median. The formation energy is from the elements' crystals and molecules, with no correction. The electrons' responses are plain r²SCAN's. The spectrum is of independent electrons on a finer mesh, with the empty bands raised by HSE06's shift. Tauc's line is fitted where α is 30,000 to 200,000 per cm, and no gap is given where it ends well below the cells' lowest transitions. The index is at 633 nm, from ε∞ in a finite field, with that spectrum's dispersion.", "check_against_measurements": {"summary": "Against measurements on dense films and bulk glasses of oxides and oxynitrides, this method's mean error, and its root-mean-square error in a change, were: density 1% low and 5% (45 cases); Young's modulus 18% low and 21% (29 cases); index 1% high and 3% (34 cases); dielectric constant κ 3% low and 37% (76 cases); Tauc gap 13% low and 23% (31 cases, and 1 with no value). Over amorphous materials of all sorts, they were 1% high and 2% for 50 bond lengths, and 1% high and 13% for 53 coordination numbers. No formation energy or thermal conductivity was compared.", "properties": {"density": {"bar": "met", "least_change_taken_as_resolved": "12%"}, "Young's modulus": {"bar": "missed, with an error in a change of 21% (23% among films), against a bar of 11% and 64% for predicting no change", "least_change_taken_as_resolved": "26%"}, "refractive index": {"bar": "missed, with an error in a change of 4.1% among films, against a bar of 3.5% and 19% for predicting no change", "least_change_taken_as_resolved": "7%"}, "dielectric constant κ": {"bar": "missed, with an error in a change of 37% (45% among films), against a bar of 15% and 90% for predicting no change", "least_change_taken_as_resolved": "57%"}, "mean bond length": {"bar": "missed, with an error in a change of 2.7% among films, against a bar of 2% and 22% for predicting no change", "least_change_taken_as_resolved": "4%"}, "mean coordination number": {"bar": "missed, with an error in a change of 13% (15% among films), against a bar of 10% and 69% for predicting no change", "least_change_taken_as_resolved": "17%"}}}, "atoms_in_the_cell": {"Ga": 2, "Mg": 7, "O": 64, "Sn": 27}, "density_g_per_cm3": 6.09, "youngs_modulus_gpa": 127.597, "mean_coordination": 5.694, "mean_bond_length_angstrom": 2.058, "formation_energy_ev_per_atom": -1.93, "bulk_modulus_gpa": 106.053, "shear_modulus_gpa": 49.096, "failures": [], "structure_from_the_learned_potential": {"cubic_cell_side_angstrom": 10.761, "positions_angstrom": {"Ga": [[9.404, 6.168, 4.235], [2.423, 9.452, 9.126]], "Mg": [[10.659, 4.559, 2.249], [3.024, 1.296, 6.743], [7.501, 10.146, 1.325], [8.373, 6.294, 8.749], [9.499, 9.289, 9.596], [5.304, 1.427, 9.92], [6.235, 7.996, 3.006]], "O": [[7.886, 0.047, 5.732], [9.35, 2.595, 3.699], [6.78, 3.954, 2.708], [9.625, 5.883, 10.321], [9.987, 5.908, 7.549], [1.36, 3.039, 3.449], [9.601, 3.176, 0.872], [0.289, 5.38, 4.091], [5.592, 6.556, 4.256], [1.19, 2.463, 8.446], [1.343, 4.943, 9.05], [0.637, 9.981, 9.685], [1.816, 0.864, 5.311], [3.801, 9.283, 4.691], [0.333, 3.513, 6.0], [4.439, 6.804, 6.761], [1.656, 7.696, 8.377], [2.341, 3.304, 0.522], [5.85, 10.079, 10.74], [6.94, 1.819, 9.024], [3.99, 4.959, 9.408], [9.521, 10.417, 0.994], [5.616, 4.113, 5.039], [5.891, 4.659, 7.569], [10.52, 8.11, 0.332], [4.345, 8.11, 2.09], [6.617, 6.371, 1.333], [3.156, 3.38, 6.181], [5.453, 6.942, 9.554], [0.917, 1.102, 1.275], [4.087, 2.199, 8.488], [4.126, 8.865, 8.61], [8.082, 5.162, 5.144], [7.933, 8.479, 2.161], [5.924, 3.222, 0.234], [9.172, 3.064, 8.559], [9.527, 7.684, 5.261], [7.628, 1.42, 1.223], [1.886, 6.115, 6.261], [5.877, 10.243, 2.729], [3.052, 0.293, 2.836], [2.731, 9.904, 0.203], [9.8, 8.819, 7.585], [6.581, 1.618, 3.876], [2.137, 10.7, 7.796], [2.659, 7.19, 10.55], [7.284, 2.605, 6.381], [1.484, 8.507, 5.446], [7.41, 4.921, 9.8], [1.577, 8.689, 2.514], [4.196, 5.382, 1.463], [7.022, 9.869, 7.863], [4.899, 1.044, 6.119], [6.582, 8.759, 4.967], [9.171, 5.849, 2.459], [4.411, 1.264, 0.944], [7.973, 8.058, 9.921], [7.328, 7.171, 7.246], [1.19, 5.785, 1.41], [10.698, 0.251, 3.571], [9.249, 0.415, 8.99], [3.075, 5.925, 3.839], [10.043, 1.147, 6.617], [4.206, 3.026, 2.924]], "Sn": [[8.515, 7.011, 0.985], [8.029, 3.075, 10.257], [1.836, 4.49, 4.994], [0.749, 6.485, 10.318], [5.947, 10.66, 4.799], [9.703, 1.433, 1.901], [2.721, 3.422, 9.409], [0.104, 1.792, 4.875], [0.293, 7.448, 6.728], [1.872, 10.014, 4.122], [5.015, 4.916, 3.231], [2.589, 2.104, 2.035], [8.069, 1.11, 7.507], [4.286, 10.019, 1.472], [0.751, 9.81, 0.987], [2.802, 6.872, 1.832], [5.187, 3.018, 6.75], [5.66, 5.282, 10.722], [3.619, 6.827, 8.665], [5.913, 2.192, 2.046], [10.684, 4.063, 7.883], [0.332, 0.639, 8.263], [6.291, 5.917, 6.09], [7.568, 3.3, 4.497], [3.277, 7.453, 5.298], [8.111, 8.833, 6.324], [6.144, 8.771, 9.243]]}}, "structure_relaxed_by_dft": {"cubic_cell_side_angstrom": 10.736, "positions_angstrom": {"Ga": [[9.383, 6.163, 4.201], [2.424, 9.439, 9.098]], "Mg": [[10.662, 4.529, 2.25], [3.029, 1.293, 6.723], [7.49, 10.097, 1.353], [8.365, 6.264, 8.72], [9.483, 9.278, 9.581], [5.278, 1.403, 9.896], [6.236, 7.95, 2.993]], "O": [[7.854, 0.045, 5.683], [9.303, 2.588, 3.681], [6.742, 3.958, 2.706], [9.615, 5.854, 10.271], [9.976, 5.912, 7.502], [1.329, 3.045, 3.43], [9.583, 3.148, 0.838], [0.31, 5.4, 4.084], [5.492, 6.571, 4.283], [1.147, 2.444, 8.455], [1.346, 4.936, 9.012], [0.639, 9.985, 9.666], [1.815, 0.889, 5.285], [3.856, 9.335, 4.752], [0.327, 3.513, 5.985], [4.461, 6.807, 6.764], [1.642, 7.685, 8.365], [2.339, 3.284, 0.519], [5.843, 10.034, 10.719], [6.895, 1.83, 8.98], [3.971, 4.942, 9.382], [9.492, 10.381, 0.978], [5.578, 4.116, 5.047], [5.91, 4.653, 7.587], [10.514, 8.09, 0.322], [4.309, 8.085, 2.141], [6.57, 6.384, 1.359], [3.145, 3.381, 6.192], [5.428, 6.934, 9.551], [0.914, 1.092, 1.293], [4.055, 2.18, 8.476], [4.131, 8.855, 8.565], [8.037, 5.173, 5.11], [7.964, 8.43, 2.187], [5.9, 3.215, 0.232], [9.103, 3.108, 8.513], [9.533, 7.688, 5.23], [7.6, 1.4, 1.241], [1.936, 6.111, 6.262], [5.883, 10.151, 2.729], [3.058, 0.282, 2.834], [2.736, 9.876, 0.203], [9.829, 8.849, 7.545], [6.508, 1.6, 3.874], [2.123, 10.658, 7.734], [2.667, 7.184, 10.522], [7.274, 2.61, 6.364], [1.542, 8.472, 5.4], [7.398, 4.943, 9.832], [1.583, 8.667, 2.516], [4.17, 5.368, 1.46], [7.02, 9.848, 7.831], [4.907, 1.043, 6.143], [6.58, 8.691, 4.971], [9.15, 5.782, 2.429], [4.406, 1.248, 0.951], [7.964, 8.038, 9.897], [7.336, 7.167, 7.246], [1.184, 5.761, 1.386], [10.658, 0.234, 3.567], [9.214, 0.437, 8.968], [3.053, 5.906, 3.82], [10.0, 1.142, 6.577], [4.171, 3.026, 2.929]], "Sn": [[8.488, 6.963, 0.974], [7.995, 3.075, 10.221], [1.84, 4.493, 5.002], [0.753, 6.478, 10.272], [5.886, 10.586, 4.796], [9.667, 1.42, 1.886], [2.699, 3.409, 9.381], [0.088, 1.796, 4.852], [0.331, 7.439, 6.686], [1.876, 10.001, 4.12], [4.976, 4.906, 3.235], [2.578, 2.095, 2.041], [8.027, 1.096, 7.474], [4.285, 9.978, 1.473], [0.751, 9.784, 0.987], [2.776, 6.855, 1.821], [5.183, 3.017, 6.769], [5.626, 5.275, 10.707], [3.608, 6.81, 8.637], [5.885, 2.19, 2.043], [10.651, 4.06, 7.865], [0.317, 0.612, 8.208], [6.285, 5.913, 6.099], [7.527, 3.284, 4.486], [3.369, 7.443, 5.243], [8.123, 8.82, 6.293], [6.137, 8.746, 9.205]]}}, "run_times": ["melt and quench on the learned potential PET-MAD-S 1.6 (with VASP's single points, to correct its pressure), 6 runs (98 to 100 atoms): 1,816 to 6,274 s each on 16 vCPUs (AMD EPYC).", "r²SCAN+rVV10 relaxation in VASP, 6 runs (98 to 100 atoms): 496 to 1,361 s each on 16 vCPUs (AMD EPYC).", "r²SCAN response to a field in VASP, 4 runs (98 to 100 atoms): 1,688 to 2,834 s each on 16 vCPUs (AMD EPYC).", "r²SCAN+rVV10 force constants in VASP, 4 runs (98 to 100 atoms): 988 to 1,822 s each on 16 vCPUs (AMD EPYC).", "r²SCAN+rVV10 elastic constants in VASP, 6 runs (98 to 100 atoms): 1,608 to 2,766 s each on 16 vCPUs (AMD EPYC, Intel Xeon).", "HSE06 levels in VASP, 4 runs (98 to 100 atoms): 179 to 342 s each on 16 vCPUs (AMD EPYC, Intel Xeon).", "r²SCAN optical spectrum in VASP, 4 runs (98 to 100 atoms): 1,067 to 2,602 s each on 16 vCPUs (AMD EPYC)."]}